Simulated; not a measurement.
{"formula": "GaAlS3", "space_group": "P2_1/m", "property": "Bader charges", "method": {"name": "r²SCAN+rVV10, with Bader's analysis of the density", "program": "our DFT code", "known_error": "In our tests on over 100 crystals, our DFT code's and VASP's mean charges of an element differed by 0.01 e in the median, and by about 0.3 e at most, in perchlorates, where our DFT code's match a calculation with all the electrons."}, "notes": ["Sites are numbered by element in the order of the structure's list, and are given only where an element's atoms differ by 0.05 e or more.", "A Bader charge is not an oxidation state: in a salt it's usually smaller, and in an alloy it also counts how the atoms share the space.", "Our own script averages the atoms' charges, and gives any maximum of the density on a bond between two like atoms of a non-metal or metalloid to those atoms.", "The remaining notes are on the crystal's structure and ground state.", "The gap in r²SCAN+rVV10 is typically 20 to 30% too narrow, by our tests."], "caution": "The crystal's structure or ground state is in some doubt; see the notes after the results.", "structure": {"cell": {"a": 6.779, "b": 3.518, "c": 8.88, "beta": 99.72}, "sites": [["Ga", "2e", 0.1843, 0.25, 0.3206], ["Al", "2e", 0.3263, 0.25, 0.8815], ["S", "2e", 0.435, 0.25, 0.1475], ["S", "2e", 0.7498, 0.25, 0.5328], ["S", "2e", 0.8985, 0.25, 0.1426]], "relaxed_in": "r²SCAN+rVV10", "starting_structure": "a calculated one from the Alexandria database"}, "values": {"mean_charges_e": {"Ga": 1.33, "Al": 2.35, "S": -1.23}, "charges_of_unlike_sites_e": {"S1": -1.46, "S2": -0.89, "S3": -1.34}, "mean_basin_volumes_Å3": {"Ga": 12.3, "Al": 5.6, "S": 28.8}}, "ground_state": {"method": "r²SCAN+rVV10", "program": "our DFT code", "energy_above_hull_meV_per_atom": 107, "magnetic_order": "none"}, "notes_on_the_results": {"notes": ["The remaining notes are on the crystal's structure and ground state.", "The crystal lies 107 meV per atom above another structure of this formula, one built by analogy with a form of GaCrSe₃, in space group Pnma."]}, "run_times": {"this_property": ["Our DFT code, r²SCAN+rVV10 single point with Bader charges (10 atoms, 168 k-points): 28 s on 4 vCPUs (Intel Xeon)."]}}